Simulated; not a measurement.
{"formula": "CsMnI3", "space_group": "P6_3/mmc", "property": "dielectric response", "method": {"name": "r²SCAN+U+rVV10 (U = 1.7 eV on Mn) finite displacements for the vibrations and the Born charges, by forces and Berry phases, and HSE06 perturbation theory for the electronic permittivity, at 0 K, in its magnetic order and averaged over that order's domains", "program": "dft", "known_error": "In our tests of this method on magnetic insulators in which HSE06 gave a value, most of them with a U, the electronic permittivity was typically 5% from the measured one (12 crystals, whose mean errors reached 10%), and the static one typically 7% (15, many measured at room temperature, whose mean errors reached 21%)."}, "notes": ["The indices and the reflectance, at normal incidence, hold well below the gap and above the vibrations, and the polarisability is by Clausius and Mossotti's relation. A single permittivity is a mean over directions, and the single index and the reflectance follow from the mean electronic permittivity. The principal indices are listed lowest first, and the birefringence is their spread.", "Tensors have x along a and y in the plane of a and b, and a Born tensor is that of the atom at its site's listed position, with a row for each direction of the field.", "The listed frequencies are harmonic, at Γ and transverse, with each degenerate set given once. Stability away from Γ wasn't calculated.", "The values leave out spin–orbit coupling.", "The remaining notes are on the crystal's structure and ground state.", "In our tests on five chlorides and bromides, the gap in r²SCAN with a U was up to 1.5 eV too narrow.", "With spin–orbit coupling a gap in r²SCAN+U+rVV10 is usually too narrow, so it needn't be nearer the real one than the gap without.", "r²SCAN+U+rVV10 can choose the wrong magnetic order, or give one to a crystal that really has none."], "caution": "Some of these results are doubtful; see the notes after them.", "structure": {"cell": {"a": 8.157, "c": 6.883}, "sites": [["Cs", "2c", "1/3", "2/3", 0.25], ["Mn", "2a", 0, 0, 0], ["I", "6h", 0.8341, 0.6682, 0.25]], "relaxed_in": "r²SCAN+U+rVV10 (U = 1.7 eV on Mn)", "starting_structure": "a measured one from the Crystallography Open Database"}, "values": {"static_permittivity": 8.7, "electronic_permittivity": 3.78, "ionic_permittivity": 4.92, "refractive_index": 1.94, "principal_refractive_indices": [1.928, 1.928, 1.977], "birefringence": 0.049, "reflectance_below_the_gap": 0.103, "electronic_polarisability_Å3_per_formula_unit": 22.8, "static_permittivity_tensor": [[7.68, 0, 0], [0, 7.68, 0], [0, 0, 10.7]], "electronic_permittivity_tensor": [[3.72, 0, 0], [0, 3.72, 0], [0, 0, 3.91]], "born_charges_e": [{"site": "Cs", "mean": 1.43, "tensor": [[1.47, 0, 0], [0, 1.47, 0], [0, 0, 1.34]]}, {"site": "Mn", "mean": 2.27, "tensor": [[1.98, 0, 0], [0, 1.98, 0], [0, 0, 2.85]]}, {"site": "I", "mean": -1.23, "tensor": [[-0.76, 0, 0], [0, -1.54, 0], [0, 0, -1.4]]}], "infrared_active_frequencies_cm-1": [37, 45, 75, 113, 158], "permittivity_that_each_adds": [1.05, 1.92, 0.09, 1.22, 0.63], "other_optical_frequencies_cm-1": [22, 34, 36, 51, 54, 62, 65, 83, 92, 101, 112, 120, 183], "highest_polar_longitudinal_frequency_cm-1": 179}, "ground_state": {"method": "r²SCAN+U+rVV10", "program": "dft", "energy_above_hull_meV_per_atom": 0, "magnetic_order": "antiferromagnetic"}, "notes_on_the_results": {"notes": ["Those differ slightly, which adds to the error of any difference between the runs, and can by itself fail a check.", "Perturbation theory here doesn't take r²SCAN with spin, so the electronic permittivity is HSE06's, on the same structure. The field's k-mesh was a little too coarse. So HSE06's response is corrected by half of the change that PBEsol+U shows from that mesh to a converged one, since HSE06's electronic permittivity changed by about that share in our tests. Uncorrected, the mean electronic permittivity is 3.72.", "Of the 4.92 that the ions add to the mean permittivity, 1.92 comes from the vibration at 45 cm⁻¹ (kinetic energy 75% Cs and 22% I), 1.22 from that at 113 cm⁻¹ (87% Mn and 13% I) and 1.05 from that at 37 cm⁻¹ (77% Cs and 20% I). The polar vibrations' mean frequency, weighted by what each adds and taken over inverse squares, is 51 cm⁻¹.", "The lowest optical vibration's kinetic energy is 100% I, and the highest one's 85% Mn and 15% I.", "The structure's symmetry forbids piezoelectricity.", "For comparison, the crystal was relaxed again and calculated wholly in PBEsol, with a U of 3.9 eV on Mn, without dispersion forces. Its volume there is 0.8% smaller. Its gap on the k-mesh is then 3.01 eV. That gives a mean electronic permittivity of 4.15 and a static one of 11.8, with the lowest vibration at 17 cm⁻¹. That relaxation, and any run in PBEsol with phonons or Berry phases, count in this record's times, but not in its values.", "The remaining notes are on the crystal's structure and ground state.", "The ground state's band edges weren't searched for again with spin–orbit coupling, so its gap with that may be too wide."]}, "run_times": {"this_property": ["r²SCAN+U+rVV10 finite-difference Γ-point phonons with their ground state (20 atoms, 18 k-points, spin-polarised): 4.5 min on 16 vCPUs (Intel Xeon).", "r²SCAN+U+rVV10 single point with Berry-phase polarisation, 13 runs (20 atoms, 24 k-points, spin-polarised): 18 to 51 s each on 16 vCPUs, summing to 7.2 min.", "HSE06 single point (20 atoms, 4 k-points, spin-polarised): 33 s on 16 vCPUs (Intel Xeon).", "HSE06 DFPT permittivity and Born charges with their ground state (20 atoms, 4 k-points, spin-polarised): 24 min on 32 vCPUs (Intel Xeon).", "PBEsol+U single point (20 atoms, 18 k-points, spin-polarised): 23 s on 4 vCPUs (AMD EPYC).", "PBEsol+U single point (20 atoms, 48 k-points, spin-polarised): 19 s on 16 vCPUs (Intel Xeon).", "PBEsol+U single point with band energies, 6 runs (20 atoms, 48 k-points, spin-polarised): from 20 s (bands at 12 k-points) to 1.8 min (bands at 57 k-points) on 16 vCPUs, summing to 6.4 min.", "PBEsol+U DFPT permittivity and Born charges with their ground state (20 atoms, 4 k-points, spin-polarised): 2.8 min on 16 vCPUs (Intel Xeon).", "PBEsol+U DFPT permittivity and Born charges with their ground state (20 atoms, 24 k-points, further k-points of its own for the field's response, spin-polarised): 3.0 min on 16 vCPUs (Intel Xeon).", "PBEsol+U relaxation, 2 runs (20 atoms, spin-polarised): 17 s (48 k-points, 2 steps) and 18 s (18 k-points, 5 steps) on 16 vCPUs (AMD EPYC).", "PBEsol+U DFPT Γ-point phonons, permittivity and Born charges with their ground state (20 atoms, 18 k-points, further k-points of its own for the field's response, spin-polarised): 2.4 min on 16 vCPUs (AMD EPYC).", "Together these used 20 vCPU-hours."]}}